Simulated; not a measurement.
{"material": "Si₀.₈₁₂₅Ge₀.₁₈₇₅/Si₀.₅Ge₀.₅ on Si₀.₅Ge₀.₅(001)", "family": "junctions of silicon, germanium and tin", "design": {"substrate": "Si0.5Ge0.5", "face": "001", "first": "Si0.8125Ge0.1875", "second": "Si0.5Ge0.5"}, "junction": "Si₀.₈₁₂₅Ge₀.₁₈₇₅/Si₀.₅Ge₀.₅ on Si₀.₅Ge₀.₅(001)", "substrate": "Si0.5Ge0.5", "face": "001", "method": "VASP. Each layer is strained to the substrate's lattice and relaxed in r²SCAN+rVV10. Its band edges are HSE06's, plus the shift that spin–orbit coupling gives the valence edge in r²SCAN. A superlattice of the two, relaxed in r²SCAN, lines them up. An alloy's conduction edge is the centre of its lowest unfolded valley. Its valence edge comes from the centre of its cell's three top levels, split again by the standard three-band formula, with its parents' calculated splitting under this strain and the cell's own strength of spin–orbit coupling.", "check_against_measurements": {"summary": "Against 19 measured junctions on (001), the barrier for holes missed by 0.10 eV on average, which passed narrowly. Most were measured by only one laboratory each, 17 have pure silicon as one side, and only three differ in tin, by up to 10%. The four barriers for electrons all join silicon to alloys with at most 35% germanium, so those in germanium-rich or tin alloys are unchecked, as are junctions of germanium with its tin alloys, the (110) face and the gaps.", "properties": {"barrier for holes": {"bar": "met", "least_change_taken_as_resolved": "0.2 eV"}, "barrier for electrons": {"bar": "missed, with only four measured junctions against the six needed, though those were 0.05 eV off on average", "least_change_taken_as_resolved": "0.2 eV"}}}, "limits": "The atoms are at rest and the interfaces abrupt. Each layer is taken as coherent and uniform, whether or not it could be grown so. This method's gaps are mostly too small, by up to about 0.3 eV in cubic III–V compounds, 0.5 in cubic II–VI ones and 0.9 in ZnO, so it can close a narrow gap that is really open. Against the centre of the top levels in cells of 256 atoms, in r²SCAN without spin–orbit coupling, an alloy's valence edge was mostly within 0.04 eV, but up to 0.12 too low in alloys of very unlike anions, whose highest, partly localised level lay up to 0.18 above it. The small cell also mixes the valleys, so the conduction edge can lie 0.3 eV above the cell's lowest level, and is then uncertain by about 0.1.", "definition": "A barrier is the step in energy that a carrier meets in passing from the first layer into the second, as the mean of the superlattice's two interfaces. For electrons it is the second layer's conduction edge less the first's, and for holes the first layer's valence edge less the second's.", "barriers_eV": {"HSE06": {"electrons": 0.295, "holes": -0.128}, "HSE06 with spin–orbit coupling": {"electrons": 0.295, "holes": -0.176}}, "alignment_as_calculated": "of type II, with electrons in the first layer and holes in the second, whose edges lie 0.67 eV apart, though its smaller barrier is near enough to zero for the method's error to change the type", "first_layer": {"material": "Si0.8125Ge0.1875", "cell": "one special quasirandom structure of 32 atoms", "unstrained_a_by_Vegards_law_A": 5.473, "mean_strain_in_plane_percent": 1.24, "strain_along_growth_axis_percent": -1.11, "mean_tensile_stress_in_plane_GPa": 2.3, "mean_bond_lengths_A": {"Ge–Ge": 2.445, "Si–Ge": 2.401, "Si–Si": 2.368}, "band_gap_eV": {"HSE06": 0.859, "HSE06 with spin–orbit coupling": 0.849}, "HSE06_valleys_above_conduction_edge_eV": {"Δ": [0.23, 0.23, 0.0], "X": [0.32, 0.31, 0.14], "L": [0.91, 0.89, 0.89, 0.91], "Γ": [2.19]}, "splitting_of_top_two_valence_bands_from_its_parents_under_this_strain_eV": 0.136, "small_cells_own_highest_level_above_the_valence_edge_eV": 0.003, "structure_before_relaxing": {"cell_A": [[7.836, 0.0, 0.0], [0.0, 7.836, 0.0], [0.0, 0.0, 10.82]], "symbols": ["Si", "Si", "Si", "Si", "Si", "Si", "Ge", "Si", "Si", "Ge", "Si", "Si", "Si", "Si", "Si", "Si", "Si", "Ge", "Ge", "Si", "Si", "Si", "Si", "Ge", "Si", "Si", "Si", "Si", "Si", "Si", "Si", "Ge"], "positions_A": [[0.0, 0.0, 0.676], [1.959, 0.0, 2.029], [1.959, 1.959, 3.381], [0.0, 1.959, 4.734], [0.0, 0.0, 6.086], [1.959, 0.0, 7.439], [1.959, 1.959, 8.791], [0.0, 1.959, 10.143], [0.0, 3.918, 0.676], [1.959, 3.918, 2.029], [1.959, 5.877, 3.381], [0.0, 5.877, 4.734], [0.0, 3.918, 6.086], [1.959, 3.918, 7.439], [1.959, 5.877, 8.791], [0.0, 5.877, 10.143], [3.918, 0.0, 0.676], [5.877, 0.0, 2.029], [5.877, 1.959, 3.381], [3.918, 1.959, 4.734], [3.918, 0.0, 6.086], [5.877, 0.0, 7.439], [5.877, 1.959, 8.791], [3.918, 1.959, 10.143], [3.918, 3.918, 0.676], [5.877, 3.918, 2.029], [5.877, 5.877, 3.381], [3.918, 5.877, 4.734], [3.918, 3.918, 6.086], [5.877, 3.918, 7.439], [5.877, 5.877, 8.791], [3.918, 5.877, 10.143]]}, "structure_after_relaxing": {"cell_A": [[7.836, 0.0, 0.0], [0.0, 7.836, 0.0], [0.0, 0.0, 10.824]], "symbols": ["Si", "Si", "Si", "Si", "Si", "Si", "Ge", "Si", "Si", "Ge", "Si", "Si", "Si", "Si", "Si", "Si", "Si", "Ge", "Ge", "Si", "Si", "Si", "Si", "Ge", "Si", "Si", "Si", "Si", "Si", "Si", "Si", "Ge"], "positions_A": [[0.023, -0.006, 0.656], [1.952, -0.001, 2.04], [1.956, 1.935, 3.408], [0.025, 1.958, 4.765], [-0.003, -0.008, 6.083], [1.952, -0.028, 7.417], [1.933, 1.963, 8.77], [-0.025, 1.959, 10.158], [-0.025, 3.926, 0.656], [1.951, 3.918, 2.04], [1.956, 5.9, 3.406], [-0.003, 5.877, 4.739], [0.005, 3.925, 6.083], [1.952, 3.946, 7.417], [1.934, 5.873, 8.77], [0.003, 5.878, 10.131], [3.894, -0.008, 0.697], [5.884, -0.029, 2.024], [5.88, 1.985, 3.409], [3.893, 1.958, 4.767], [3.922, -0.008, 6.095], [5.885, -0.001, 7.432], [5.903, 1.955, 8.771], [3.945, 1.959, 10.161], [3.941, 3.927, 0.697], [5.883, 3.947, 2.025], [5.881, 5.853, 3.407], [3.921, 5.877, 4.74], [3.914, 3.925, 6.095], [5.886, 3.918, 7.432], [5.902, 5.881, 8.77], [3.915, 5.878, 10.132]]}}, "second_layer": {"material": "Si0.5Ge0.5", "cell": "one special quasirandom structure of 32 atoms", "unstrained_a_by_Vegards_law_A": 5.541, "mean_strain_in_plane_percent": 0.0, "strain_along_growth_axis_percent": -0.26, "mean_tensile_stress_in_plane_GPa": 0.2, "mean_bond_lengths_A": {"Ge–Ge": 2.439, "Si–Ge": 2.396, "Si–Si": 2.359}, "band_gap_eV": {"HSE06": 1.027, "HSE06 with spin–orbit coupling": 0.968}, "HSE06_valleys_above_conduction_edge_eV": {"Δ": [0.06, 0.06, 0.0], "X": [0.2, 0.2, 0.13], "L": [0.46, 0.46, 0.46, 0.46], "Γ": [1.49]}, "splitting_of_top_two_valence_bands_from_its_parents_under_this_strain_eV": 0.0, "small_cells_own_highest_level_above_the_valence_edge_eV": 0.003, "structure_before_relaxing": {"cell_A": [[7.836, 0.0, 0.0], [0.0, 7.836, 0.0], [0.0, 0.0, 11.082]], "symbols": ["Ge", "Si", "Ge", "Ge", "Ge", "Ge", "Si", "Ge", "Si", "Si", "Si", "Ge", "Si", "Ge", "Ge", "Ge", "Ge", "Si", "Si", "Si", "Ge", "Ge", "Ge", "Si", "Si", "Si", "Ge", "Si", "Si", "Ge", "Si", "Si"], "positions_A": [[0.0, 0.0, 0.693], [1.959, 0.0, 2.078], [1.959, 1.959, 3.463], [0.0, 1.959, 4.848], [0.0, 0.0, 6.234], [1.959, 0.0, 7.619], [1.959, 1.959, 9.004], [0.0, 1.959, 10.389], [0.0, 3.918, 0.693], [1.959, 3.918, 2.078], [1.959, 5.877, 3.463], [0.0, 5.877, 4.848], [0.0, 3.918, 6.234], [1.959, 3.918, 7.619], [1.959, 5.877, 9.004], [0.0, 5.877, 10.389], [3.918, 0.0, 0.693], [5.877, 0.0, 2.078], [5.877, 1.959, 3.463], [3.918, 1.959, 4.848], [3.918, 0.0, 6.234], [5.877, 0.0, 7.619], [5.877, 1.959, 9.004], [3.918, 1.959, 10.389], [3.918, 3.918, 0.693], [5.877, 3.918, 2.078], [5.877, 5.877, 3.463], [3.918, 5.877, 4.848], [3.918, 3.918, 6.234], [5.877, 3.918, 7.619], [5.877, 5.877, 9.004], [3.918, 5.877, 10.389]]}, "structure_after_relaxing": {"cell_A": [[7.836, 0.0, 0.0], [0.0, 7.836, 0.0], [0.0, 0.0, 11.053]], "symbols": ["Ge", "Si", "Ge", "Ge", "Ge", "Ge", "Si", "Ge", "Si", "Si", "Si", "Ge", "Si", "Ge", "Ge", "Ge", "Ge", "Si", "Si", "Si", "Ge", "Ge", "Ge", "Si", "Si", "Si", "Ge", "Si", "Si", "Ge", "Si", "Si"], "positions_A": [[0.0, -0.0, 0.748], [1.976, -0.028, 2.099], [1.989, 1.974, 3.428], [-0.031, 1.99, 4.814], [-0.0, 0.0, 6.221], [1.977, 0.031, 7.628], [1.989, 1.977, 9.006], [0.031, 1.989, 10.385], [0.0, 3.918, 0.743], [1.973, 3.946, 2.046], [1.99, 5.862, 3.428], [0.031, 5.846, 4.814], [-0.0, 3.918, 6.218], [1.974, 3.888, 7.569], [1.989, 5.86, 9.006], [-0.031, 5.847, 10.385], [3.918, 0.0, 0.689], [5.86, 0.028, 2.099], [5.847, 1.974, 3.428], [3.946, 1.989, 4.813], [3.918, -0.0, 6.162], [5.859, -0.031, 7.628], [5.848, 1.976, 9.006], [3.89, 1.989, 10.383], [3.918, 3.918, 0.689], [5.863, 3.89, 2.046], [5.847, 5.862, 3.428], [3.89, 5.847, 4.813], [3.918, 3.918, 6.164], [5.862, 3.948, 7.569], [5.847, 5.859, 9.006], [3.946, 5.847, 10.383]]}}, "superlattice_before_relaxing": {"cell_A": [[7.836, 0.0, 0.0], [0.0, 7.836, 0.0], [0.0, 0.0, 32.816]], "symbols": ["Si", "Si", "Si", "Si", "Si", "Si", "Ge", "Si", "Si", "Ge", "Si", "Si", "Si", "Si", "Si", "Si", "Si", "Ge", "Ge", "Si", "Si", "Si", "Si", "Ge", "Si", "Si", "Si", "Si", "Si", "Si", "Si", "Ge", "Si", "Si", "Si", "Si", "Si", "Ge", "Si", "Si", "Si", "Ge", "Ge", "Si", "Si", "Si", "Si", "Si", "Ge", "Si", "Ge", "Ge", "Ge", "Ge", "Si", "Ge", "Si", "Si", "Si", "Ge", "Si", "Ge", "Ge", "Ge", "Ge", "Si", "Si", "Si", "Ge", "Ge", "Ge", "Si", "Si", "Si", "Ge", "Si", "Si", "Ge", "Si", "Si", "Ge", "Si", "Ge", "Ge", "Si", "Si", "Si", "Ge", "Ge", "Si", "Si", "Si", "Si", "Si", "Ge", "Si"], "positions_A": [[0.023, 7.83, 0.656], [1.952, 7.836, 2.04], [1.956, 1.935, 3.408], [0.025, 1.958, 4.765], [7.833, 7.828, 6.083], [1.952, 7.808, 7.417], [1.933, 1.963, 8.77], [7.811, 1.959, 10.158], [7.811, 3.926, 0.656], [1.951, 3.918, 2.04], [1.956, 5.9, 3.406], [7.834, 5.877, 4.739], [0.005, 3.925, 6.083], [1.952, 3.946, 7.417], [1.934, 5.873, 8.77], [0.003, 5.878, 10.131], [3.894, 7.829, 0.697], [5.884, 7.807, 2.024], [5.88, 1.985, 3.409], [3.893, 1.958, 4.767], [3.922, 7.828, 6.095], [5.885, 7.836, 7.432], [5.903, 1.955, 8.771], [3.945, 1.959, 10.161], [3.941, 3.927, 0.697], [5.883, 3.947, 2.025], [5.881, 5.853, 3.407], [3.921, 5.877, 4.74], [3.914, 3.925, 6.095], [5.886, 3.918, 7.432], [5.902, 5.881, 8.77], [3.915, 5.878, 10.132], [0.023, 7.83, 11.48], [1.952, 7.836, 12.864], [1.956, 1.935, 14.232], [0.025, 1.958, 15.59], [7.811, 3.926, 11.481], [1.951, 3.918, 12.864], [1.956, 5.9, 14.231], [7.834, 5.877, 15.563], [3.894, 7.829, 11.521], [5.884, 7.807, 12.848], [5.88, 1.985, 14.233], [3.893, 1.958, 15.592], [3.941, 3.927, 11.521], [5.883, 3.947, 12.849], [5.881, 5.853, 14.231], [3.921, 5.877, 15.565], [0.0, 7.836, 16.985], [1.976, 7.808, 18.336], [1.989, 1.974, 19.664], [7.806, 1.99, 21.051], [7.836, 0.0, 22.457], [1.977, 0.031, 23.865], [1.989, 1.977, 25.243], [0.031, 1.989, 26.621], [0.0, 3.918, 16.979], [1.973, 3.946, 18.283], [1.99, 5.862, 19.665], [0.031, 5.846, 21.051], [0.0, 3.918, 22.454], [1.974, 3.888, 23.806], [1.989, 5.86, 25.243], [7.805, 5.847, 26.621], [3.918, 0.0, 16.926], [5.86, 0.028, 18.336], [5.847, 1.974, 19.665], [3.946, 1.989, 21.05], [3.918, 0.0, 22.398], [5.859, 7.806, 23.865], [5.848, 1.976, 25.243], [3.89, 1.989, 26.619], [3.918, 3.918, 16.926], [5.863, 3.89, 18.283], [5.847, 5.862, 19.664], [3.89, 5.847, 21.05], [3.918, 3.918, 22.401], [5.862, 3.948, 23.806], [5.847, 5.859, 25.243], [3.946, 5.847, 26.619], [0.0, 7.836, 28.037], [1.976, 7.808, 29.388], [1.989, 1.974, 30.717], [7.806, 1.99, 32.104], [0.0, 3.918, 28.032], [1.973, 3.946, 29.335], [1.99, 5.862, 30.717], [0.031, 5.846, 32.104], [3.918, 0.0, 27.978], [5.86, 0.028, 29.388], [5.847, 1.974, 30.717], [3.946, 1.989, 32.103], [3.918, 3.918, 27.979], [5.863, 3.89, 29.335], [5.847, 5.862, 30.717], [3.89, 5.847, 32.103]]}, "superlattice_after_relaxing": {"cell_A": [[7.836, 0.0, 0.0], [0.0, 7.836, 0.0], [0.0, 0.0, 32.816]], "symbols": ["Si", "Si", "Si", "Si", "Si", "Si", "Ge", "Si", "Si", "Ge", "Si", "Si", "Si", "Si", "Si", "Si", "Si", "Ge", "Ge", "Si", "Si", "Si", "Si", "Ge", "Si", "Si", "Si", "Si", "Si", "Si", "Si", "Ge", "Si", "Si", "Si", "Si", "Si", "Ge", "Si", "Si", "Si", "Ge", "Ge", "Si", "Si", "Si", "Si", "Si", "Ge", "Si", "Ge", "Ge", "Ge", "Ge", "Si", "Ge", "Si", "Si", "Si", "Ge", "Si", "Ge", "Ge", "Ge", "Ge", "Si", "Si", "Si", "Ge", "Ge", "Ge", "Si", "Si", "Si", "Ge", "Si", "Si", "Ge", "Si", "Si", "Ge", "Si", "Ge", "Ge", "Si", "Si", "Si", "Ge", "Ge", "Si", "Si", "Si", "Si", "Si", "Ge", "Si"], "positions_A": [[0.03, 7.834, 0.68], [1.969, 7.841, 2.034], [1.967, 1.934, 3.408], [0.023, 1.958, 4.749], [7.832, 7.828, 6.07], [1.95, 7.808, 7.409], [1.932, 1.962, 8.765], [7.811, 1.957, 10.154], [7.817, 3.923, 0.689], [1.969, 3.913, 2.038], [1.967, 5.901, 3.397], [7.833, 5.878, 4.72], [0.004, 3.926, 6.07], [1.95, 3.947, 7.411], [1.932, 5.875, 8.764], [0.002, 5.88, 10.126], [3.888, 7.834, 0.64], [5.868, 7.806, 2.004], [5.87, 1.983, 3.396], [3.896, 1.958, 4.772], [3.923, 7.828, 6.094], [5.887, 7.835, 7.426], [5.904, 1.954, 8.766], [3.945, 1.957, 10.159], [3.937, 3.923, 0.649], [5.868, 3.948, 2.013], [5.869, 5.855, 3.395], [3.921, 5.878, 4.742], [3.915, 3.926, 6.094], [5.888, 3.919, 7.427], [5.903, 5.882, 8.764], [3.915, 5.88, 10.128], [0.022, 7.829, 11.481], [1.947, 7.833, 12.87], [1.95, 1.941, 14.227], [0.032, 1.981, 15.599], [7.81, 3.927, 11.471], [1.947, 3.92, 12.855], [1.95, 5.894, 14.235], [7.835, 5.853, 15.581], [3.894, 7.827, 11.528], [5.887, 7.806, 12.859], [5.886, 1.992, 14.239], [3.886, 1.981, 15.576], [3.942, 3.928, 11.518], [5.888, 3.948, 12.844], [5.886, 5.845, 14.239], [3.919, 5.853, 15.557], [-0.0, 7.832, 16.96], [1.968, 7.809, 18.332], [1.985, 1.973, 19.663], [7.802, 1.99, 21.05], [7.834, 0.0, 22.461], [1.978, 0.031, 23.869], [1.991, 1.979, 25.251], [0.031, 1.992, 26.633], [0.012, 3.921, 16.945], [1.968, 3.945, 18.282], [1.986, 5.862, 19.661], [0.031, 5.845, 21.053], [-0.001, 3.917, 22.456], [1.975, 3.887, 23.807], [1.989, 5.858, 25.251], [7.804, 5.844, 26.634], [3.918, -0.005, 16.935], [5.867, 0.022, 18.33], [5.85, 1.977, 19.648], [3.949, 1.989, 21.039], [3.92, 0.0, 22.396], [5.859, 7.805, 23.871], [5.847, 1.977, 25.251], [3.891, 1.992, 26.631], [3.906, 3.921, 16.921], [5.868, 3.895, 18.26], [5.851, 5.858, 19.659], [3.891, 5.846, 21.043], [3.919, 3.917, 22.397], [5.861, 3.949, 23.809], [5.846, 5.858, 25.251], [3.946, 5.845, 26.632], [0.001, 7.837, 28.047], [1.978, 7.809, 29.398], [1.991, 1.973, 30.73], [7.813, 1.964, 32.125], [-0.003, 3.917, 28.052], [1.975, 3.947, 29.351], [1.992, 5.864, 30.73], [0.032, 5.873, 32.117], [3.917, 0.001, 27.986], [5.859, 0.031, 29.393], [5.845, 1.961, 30.742], [3.939, 1.965, 32.131], [3.921, 3.918, 27.997], [5.861, 3.888, 29.366], [5.845, 5.877, 30.732], [3.889, 5.873, 32.124]]}, "run_times": ["r²SCAN+rVV10 relaxation of a strained layer in VASP, 2 runs (32 atoms): 902 to 937 s each on 16 vCPUs (AMD EPYC).", "r²SCAN and HSE06 levels of a strained layer in VASP, 2 runs (32 atoms): 923 to 937 s each on 16 vCPUs (AMD EPYC).", "r²SCAN levels of a strained layer, without and with spin–orbit coupling, in VASP, 2 runs (32 atoms): 317 to 814 s each on 16 vCPUs (AMD EPYC, Intel Xeon).", "r²SCAN relaxation of the superlattice in VASP (96 atoms): 512 s on 60 vCPUs (AMD EPYC)."]}